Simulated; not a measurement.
{"formula": "Ca2MgPuO6", "space_group": "P2_1/c", "property": "Bader charges", "method": {"name": "r²SCAN+U (U = 1 eV on Pu), with Bader's analysis of the density", "program": "our DFT code", "known_error": "In our tests on over 100 crystals, our DFT code's and VASP's mean charges of an element differed by 0.01 e in the median, and by about 0.3 e at most, in perchlorates, where our DFT code's match a calculation with all the electrons."}, "notes": ["A Bader charge is not an oxidation state: in a salt it's usually smaller, and in an alloy it also counts how the atoms share the space.", "Our own script averages the atoms' charges, and gives any maximum of the density on a bond between two like atoms of a non-metal or metalloid to those atoms.", "The values leave out spin–orbit coupling.", "The remaining notes are on the crystal's structure and ground state.", "r²SCAN+U can choose the wrong magnetic order, or give one to a crystal that really has none."], "caution": "The crystal's structure or ground state is in some doubt; see the notes after the results.", "values": {"mean_charges_e": {"Ca": 1.6, "Mg": 1.76, "Pu": 2.62, "O": -1.26}, "mean_basin_volumes_Å3": {"Ca": 11.8, "Mg": 4.7, "Pu": 13.4, "O": 14.1}}, "structure": {"cell": {"a": 5.555, "b": 5.716, "c": 9.668, "beta": 124.76}, "sites": [["Ca", "4e", 0.2327, 0.0546, 0.7473], ["Mg", "2a", 0, 0, 0], ["Pu", "2d", 0.5, 0, 0.5], ["O", "4e", 0.1479, 0.1964, 0.4479], ["O", "4e", 0.2432, 0.7052, 0.4413], ["O", "4e", 0.3605, 0.0413, 0.2529]], "relaxed_in": "r²SCAN+U (U = 1 eV on Pu)", "starting_structure": "a calculated one from the Alexandria database"}, "ground_state": {"method": "r²SCAN+U", "program": "our DFT code", "energy_above_hull_meV_per_atom": 33, "magnetic_order": "ferromagnetic"}, "notes_on_the_results": {"notes": ["The remaining notes are on the crystal's structure and ground state.", "The ground state's moments on plutonium are the spins alone, without the orbital moments that spin–orbit coupling brings. The real moments on plutonium, and their order, may be quite different, or they may vanish."]}, "run_times": {"this_property": ["Our DFT code, r²SCAN+U single point with Bader charges (20 atoms, 192 k-points, spin-polarised): 37 s on 16 vCPUs (AMD EPYC)."]}}